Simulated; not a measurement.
{"material": "amorphous SiO₂/largely crystalline HfO₂ with an oxide layer of 50% Ca and 50% La, at 3.6×10¹⁴ cations/cm²", "family": "thinner and thicker dipole layers between amorphous silica and largely crystalline hafnia", "design": {"dopant": "Ca", "codopant": "La", "share": 50, "cations": 4}, "added_cations_1e14_per_cm2": {"Ca": 1.81, "La": 1.81}, "method": "Learned potentials made this structure. NEP89 quenched the two films, and PET-MAD relaxed them, and then, with every mass set to 25 u, melted the middle of the stack at 5000 K, held it at 3200 K for 4.5 ps, cooled it to 1400 K in 9 ps and then to 100 K, and relaxed it. r²SCAN at 500 eV (PAW, Γ point, dipole correction) then relaxed it for up to 12 steps, towards 0.12 eV/Å. Atoms tagged 0 stayed where the potentials put them, and those tagged 2 moved as one body. The undoped stacks' and crystalline oxides' values were calculated beforehand in the DFT code, with the same PAW files. A threshold shift is the vacuum step of a blank, which is the same stack with a layer of HfO₂, less this stack's. The blank's layer has as many cations as this one. What HSE06 adds to the blank is taken from a blank with eight. No cell was tested for whether bonds still join the silica to the hafnia.", "check_against_measurements": "At this dose the method failed its check. With La, Al and Y, mean shifts from the blank were 0.165 V off, where predicting no shift gives 0.166, though the three came out in the measured order. From the stack with no layer, which wasn't the check's zero, they were 0.05 V off. The measured values were interpolated or scaled from other doses, and the other elements and quantities are unchecked at this one. No measured shift was compared for Ca. Measured with La alone, in other stacks: −55 mV for each 10¹⁴/cm² (Suarez-Segovia et al., IEEE Electron Device Letters), and −0.35 V from a cap of unknown dose (Sato et al., VLSI Symposium 2008).", "limits": "There is no silicon channel, gate metal or fixed charge, and the layer was put at the interface by hand. The potentials have no explicit long-range electrostatics. PET-MAD's energies favour large dipoles more than r²SCAN's do, so it probably exaggerates differences between layers. The slab's free faces can set its gap. The melt's height is fixed by an assumed volume for each oxide, which the added thickness mostly repeats.", "note": "This is one small glass. Its step scatters from glass to glass by 0.6 to 1.2 V, depending on the layer, so only the mean of many is a prediction. A state's shares are as the DFT code divides it among the atoms, and another division would give other shares.", "zero_of_the_shifts": "The blank only adds HfO₂ to HfO₂, which should shift nothing, yet its vacuum step lies 0.21 ± 0.05 V from that of the stack with no layer, for an unknown cause. So the zero of these shifts is unsure by about that much, and those from the blank were mostly more negative than the measured ones.", "threshold_shift_of_all_cells_V": {"mean": -0.35, "standard_error": 0.078, "cells": 127, "mean_from_the_stack_with_no_layer": -0.136}, "r2SCAN": {"vacuum_step_hafnia_less_silica_eV": -1.469, "slab_gap_eV": 3.908, "highest_filled_state_shares": {"O": 0.92, "Si": 0.01, "Hf": 0.02, "La": 0.04, "Ca": 0.01}, "lowest_empty_state_shares": {"O": 0.4, "Si": 0.0, "Hf": 0.6, "La": 0.0, "Ca": 0.0}, "threshold_shift_V": -0.4, "largest_force_left_eV_per_angstrom": 0.105, "dopants": {"Ca": {"effective_coordination_number": 4.84, "oxygen_bond_angstrom": 2.311, "share_of_its_oxygens_on_Si": 0.67, "share_of_its_oxygens_on_Hf": 0.44}, "La": {"effective_coordination_number": 4.74, "oxygen_bond_angstrom": 2.375, "share_of_its_oxygens_on_Si": 0.5, "share_of_its_oxygens_on_Hf": 0.62}}, "Si_O_Si_bridges": 44, "oxygens_on_one_Si": 8, "O_O_bonds": 0}, "structure_from_the_learned_potentials": {"cell_angstrom": [10.5, 10.5, 28.0], "elements": "O O O O Si O O Si Si Si O O Si O O O O Si Si O O O O O Si Si O Si O O O O O Si Si Si O Si Si Si Si O O O O O O Si O O O O O O O O O O Si Si Si O O Si O O Si O O O Si O O O Hf O O Hf O O O Hf O O Hf O Hf Hf O O O O Hf Hf Hf O O O Hf Hf O O O O O O O Hf Hf Hf Hf O O Hf Hf O O O O Hf O O Hf Hf O Hf O Hf O O O Hf O O O O O O Hf O O O O O O O O O La La O Ca Ca", "tags": "010010111110011101101110100110101000000001110010011010100001000001101110212112121222212221121112211222222211111112221111121121121212121222221211111111111", "positions_angstrom": [[6.782, 2.084, 7.538], [9.565, 8.635, 10.58], [2.41, 1.189, 8.336], [6.141, 0.869, 5.299], [1.968, 5.74, 11.987], [6.708, 7.78, 6.567], [4.62, 7.887, 11.519], [10.205, 10.043, 11.139], [10.457, 5.228, 9.853], [6.56, 10.385, 13.835], [2.14, 2.664, 11.768], [4.824, 8.987, 5.42], [7.979, 6.825, 6.985], [4.763, 2.406, 11.976], [5.004, 5.95, 9.899], [1.292, 5.952, 10.519], [10.348, 5.186, 8.221], [2.484, 0.237, 9.713], [8.557, 7.51, 9.927], [9.706, 1.882, 7.941], [1.227, 0.174, 10.783], [7.446, 9.011, 13.967], [9.169, 6.069, 10.372], [5.014, 4.557, 7.736], [5.183, 0.973, 11.251], [10.426, 5.354, 6.605], [1.465, 5.712, 6.153], [0.613, 3.356, 12.039], [2.379, 9.224, 9.174], [2.702, 5.34, 8.431], [10.454, 3.752, 10.584], [10.083, 3.88, 6.049], [10.436, 2.324, 13.011], [9.359, 0.531, 8.775], [7.016, 2.098, 5.926], [4.957, 0.007, 6.027], [5.346, 5.989, 5.477], [6.513, 0.741, 8.396], [1.21, 9.049, 8.059], [5.143, 7.518, 6.087], [9.977, 2.309, 6.395], [7.024, 7.651, 10.42], [10.348, 9.926, 12.717], [0.932, 4.787, 12.794], [9.336, 6.486, 6.11], [7.905, 10.429, 8.414], [3.745, 0.471, 10.66], [2.366, 6.455, 7.304], [0.948, 1.643, 6.06], [5.772, 10.474, 12.364], [6.113, 1.113, 9.93], [7.331, 5.355, 7.174], [2.307, 7.142, 12.676], [8.602, 1.874, 5.586], [3.837, 3.526, 9.849], [1.222, 7.476, 7.849], [6.362, 3.542, 5.526], [3.753, 7.246, 6.95], [2.174, 0.802, 6.74], [5.775, 6.803, 11.065], [5.979, 4.816, 6.455], [10.334, 9.829, 8.334], [5.356, 10.391, 7.625], [4.13, 4.898, 9.052], [1.809, 9.721, 6.712], [3.393, 4.897, 11.988], [3.582, 3.378, 11.43], [3.577, 0.885, 5.919], [9.357, 0.72, 10.382], [6.323, 5.976, 12.309], [3.712, 7.985, 12.837], [8.545, 7.534, 8.305], [7.578, 5.719, 20.875], [0.562, 1.655, 17.25], [2.326, 6.838, 21.171], [3.474, 7.536, 16.73], [3.187, 9.43, 13.353], [9.328, 1.586, 21.172], [0.601, 7.149, 16.853], [7.575, 8.245, 20.682], [0.696, 4.522, 16.735], [4.076, 4.254, 22.271], [4.068, 2.997, 20.688], [5.826, 8.21, 22.634], [2.325, 1.589, 21.173], [2.176, 10.285, 15.584], [5.828, 6.836, 21.166], [4.075, 9.503, 22.269], [2.328, 5.404, 22.701], [9.6, 9.412, 18.1], [5.431, 10.262, 15.121], [0.573, 8.244, 20.685], [9.085, 0.692, 17.402], [2.391, 0.709, 17.417], [4.077, 3.41, 18.468], [5.829, 5.402, 22.695], [0.574, 2.995, 20.69], [5.805, 1.747, 18.941], [7.476, 3.327, 18.637], [5.827, 1.587, 21.171], [9.327, 2.959, 22.643], [2.324, 8.211, 22.641], [5.826, 0.151, 22.698], [2.327, 0.153, 22.699], [4.076, 0.472, 20.879], [7.576, 2.994, 20.687], [2.208, 4.395, 18.82], [9.389, 5.673, 16.445], [7.692, 8.168, 18.448], [0.485, 3.278, 18.494], [3.932, 8.312, 18.552], [7.215, 10.013, 17.639], [9.272, 1.912, 19.079], [0.576, 9.5, 22.27], [7.577, 9.499, 22.268], [9.327, 0.149, 22.699], [9.299, 6.751, 14.675], [2.086, 9.55, 18.527], [5.852, 4.363, 18.676], [0.553, 8.156, 18.575], [9.164, 4.369, 18.246], [7.577, 0.47, 20.881], [2.28, 5.716, 17.258], [5.832, 0.884, 17.035], [9.325, 8.208, 22.637], [3.794, 9.085, 15.38], [2.392, 1.901, 19.063], [7.578, 4.253, 22.268], [7.532, 2.084, 16.973], [9.325, 5.402, 22.697], [4.339, 9.917, 17.388], [0.577, 4.251, 22.274], [4.032, 1.936, 16.969], [5.825, 2.962, 22.639], [8.168, 4.558, 15.434], [0.577, 0.468, 20.88], [0.578, 5.717, 20.881], [2.325, 2.961, 22.644], [9.328, 6.836, 21.168], [4.068, 8.247, 20.685], [7.854, 7.037, 16.877], [4.075, 5.721, 20.88], [5.783, 7.563, 18.927], [4.536, 7.537, 14.184], [3.844, 4.666, 16.886], [9.449, 0.448, 15.537], [2.355, 6.99, 19.011], [7.166, 1.304, 14.109], [6.937, 6.522, 14.397], [9.818, 8.875, 14.684], [9.354, 7.072, 19.106], [1.709, 0.684, 13.188], [8.805, 2.522, 14.595]]}, "structure_after_r2SCAN": {"cell_angstrom": [10.5, 10.5, 28.0], "elements": "O O O O Si O O Si Si Si O O Si O O O O Si Si O O O O O Si Si O Si O O O O O Si Si Si O Si Si Si Si O O O O O O Si O O O O O O O O O O Si Si Si O O Si O O Si O O O Si O O O Hf O O Hf O O O Hf O O Hf O Hf Hf O O O O Hf Hf Hf O O O Hf Hf O O O O O O O Hf Hf Hf Hf O O Hf Hf O O O O Hf O O Hf Hf O Hf O Hf O O O Hf O O O O O O Hf O O O O O O O O O La La O Ca Ca", "tags": "010010111110011101101110100110101000000001110010011010100001000001101110212112121222212221121112211222222211111112221111121121121212121222221211111111111", "positions_angstrom": [[6.782, 2.084, 7.538], [9.511, 8.658, 10.584], [2.41, 1.189, 8.336], [6.141, 0.869, 5.299], [1.915, 5.844, 11.942], [6.708, 7.78, 6.567], [4.526, 7.997, 11.481], [10.142, 10.066, 11.149], [10.409, 5.288, 9.84], [6.331, 10.675, 13.833], [2.052, 2.757, 11.794], [4.824, 8.987, 5.42], [7.979, 6.825, 6.985], [4.698, 2.487, 11.963], [4.959, 5.999, 9.88], [1.231, 6.048, 10.48], [10.348, 5.186, 8.221], [2.426, 0.256, 9.72], [8.501, 7.541, 9.926], [9.706, 1.882, 7.941], [1.17, 0.186, 10.789], [7.201, 9.321, 14.093], [9.102, 6.095, 10.364], [5.014, 4.557, 7.736], [5.11, 1.068, 11.209], [10.426, 5.354, 6.605], [1.465, 5.712, 6.153], [0.535, 3.481, 12.035], [2.354, 9.236, 9.195], [2.702, 5.34, 8.431], [10.417, 3.818, 10.561], [10.083, 3.88, 6.049], [10.288, 2.501, 13.007], [9.359, 0.531, 8.775], [7.016, 2.098, 5.926], [4.957, 0.007, 6.027], [5.346, 5.989, 5.477], [6.513, 0.741, 8.396], [1.21, 9.049, 8.059], [5.143, 7.518, 6.087], [9.977, 2.309, 6.395], [6.958, 7.714, 10.386], [10.221, 10.012, 12.732], [0.865, 4.917, 12.767], [9.336, 6.486, 6.11], [7.905, 10.429, 8.414], [3.685, 0.556, 10.632], [2.366, 6.455, 7.304], [0.948, 1.643, 6.06], [5.649, 10.557, 12.332], [6.081, 1.157, 9.912], [7.331, 5.355, 7.174], [2.246, 7.24, 12.643], [8.602, 1.874, 5.586], [3.794, 3.543, 9.85], [1.222, 7.476, 7.849], [6.362, 3.542, 5.526], [3.753, 7.246, 6.95], [2.174, 0.802, 6.74], [5.682, 6.903, 11.032], [5.979, 4.816, 6.455], [10.334, 9.829, 8.334], [5.356, 10.391, 7.625], [4.13, 4.898, 9.052], [1.809, 9.721, 6.712], [3.322, 4.976, 11.949], [3.504, 3.443, 11.43], [3.577, 0.885, 5.919], [9.318, 0.747, 10.376], [6.195, 6.098, 12.303], [3.592, 8.166, 12.782], [8.545, 7.534, 8.305], [7.173, 6.233, 20.76], [0.192, 2.093, 17.139], [1.921, 7.352, 21.056], [3.099, 7.954, 16.64], [2.993, 9.612, 13.234], [8.923, 2.1, 21.058], [0.227, 7.59, 16.755], [7.171, 8.759, 20.568], [0.335, 4.931, 16.652], [3.671, 4.768, 22.156], [3.663, 3.512, 20.573], [5.421, 8.724, 22.519], [1.921, 2.103, 21.058], [1.897, 10.647, 15.444], [5.423, 7.35, 21.051], [3.67, 10.017, 22.154], [1.924, 5.918, 22.586], [9.221, 9.824, 17.867], [5.129, 10.652, 15.049], [0.168, 8.758, 20.57], [8.701, 1.142, 17.28], [2.013, 1.15, 17.268], [3.704, 3.851, 18.347], [5.424, 5.916, 22.58], [0.169, 3.509, 20.575], [5.404, 2.222, 18.826], [7.105, 3.782, 18.5], [5.422, 2.101, 21.056], [8.922, 3.473, 22.528], [1.919, 8.725, 22.526], [5.421, 0.665, 22.583], [1.922, 0.667, 22.584], [3.671, 0.986, 20.764], [7.171, 3.509, 20.572], [1.842, 4.864, 18.736], [9.057, 6.062, 16.422], [7.295, 8.616, 18.324], [0.13, 3.709, 18.4], [3.536, 8.773, 18.446], [6.825, 10.466, 17.562], [8.889, 2.361, 18.962], [0.171, 10.014, 22.155], [7.172, 10.013, 22.153], [8.922, 0.663, 22.584], [9.016, 7.02, 14.612], [1.686, 10.012, 18.391], [5.48, 4.814, 18.539], [0.161, 8.618, 18.474], [8.815, 4.826, 18.231], [7.172, 0.984, 20.766], [1.905, 6.152, 17.164], [5.457, 1.325, 16.928], [8.921, 8.722, 22.522], [3.522, 9.433, 15.276], [2.007, 2.36, 18.929], [7.173, 4.767, 22.153], [7.147, 2.509, 16.855], [8.921, 5.916, 22.582], [3.975, 10.35, 17.286], [0.172, 4.765, 22.159], [3.649, 2.369, 16.836], [5.42, 3.476, 22.524], [7.82, 4.88, 15.492], [0.172, 0.982, 20.765], [0.174, 6.231, 20.766], [1.92, 3.476, 22.53], [8.924, 7.35, 21.053], [3.663, 8.761, 20.57], [7.508, 7.471, 16.771], [3.671, 6.235, 20.765], [5.388, 8.02, 18.815], [4.377, 7.836, 14.183], [3.45, 5.091, 16.77], [9.117, 0.872, 15.441], [1.954, 7.464, 18.906], [6.888, 1.634, 13.994], [6.663, 6.75, 14.394], [9.506, 9.19, 14.782], [8.962, 7.553, 18.998], [1.498, 0.859, 13.183], [8.519, 2.889, 14.432]]}, "run_times": ["melt and quench of 2 cells with the learned potential PET-MAD, 64 runs (153 atoms): 2,078 to 5,791 s each on 4 vCPUs (AMD EPYC, Intel Xeon).", "r²SCAN relaxation, 127 runs (153 atoms): 92 to 796 s each on 16 vCPUs (AMD EPYC, Intel Xeon).", "HSE06 single point, 4 runs (153 atoms): 467 to 1,190 s each on 16 vCPUs (AMD EPYC, Intel Xeon)."]}